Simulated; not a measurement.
{"step": "RuH(PF3)* → Ru(PF3)* + H*", "face": "Ru(0001)", "about": "Part of a network of reactions for the thermal atomic layer deposition of Ru on itself. The slab was cut from the crystal at rev-vdW-DF2's lattice (a = 2.711, c = 4.276 Å), and is 6.4 Å thick, with its lowest 50% of atoms held. In rev-vdW-DF2's tests of this slab with Cl, CO and an adatom, a finer k-mesh than the energies' moved an energy of adsorption by up to 0.01 eV (0.5%), a wider cell (where the site was the same) by 0.01 eV (0.6%), and more held layers by 0.07 eV (3.3%), where the percentages are of those energies' mean size.", "method": "Plane-wave PAW DFT in our DFT code. rev-vdW-DF2 made the structures and vibrations, from starts that learned potentials proposed, and r²SCAN+rVV10, optB88-vdW and RPBE are single points on those structures. optB88-vdW is close kin to rev-vdW-DF2, so their agreement shows little, and RPBE has no dispersion, so it binds large fragments too weakly. A star marks what is adsorbed. Each fragment is alone in its cell on a clean face, where a film that grows is crowded and rough. Energies are electronic, with no zero-point energy unless they say so. The slab is Ru64, with its lowest 32 atoms held, in a cell of 1.02 nm² by 25 Å, with a dipole correction. Its k-mesh is 2×2 shifted for structures and 3×3 shifted for energies, which are extrapolated from a Gaussian smearing of 0.2 eV. Each energy had a search for lower electronic states. rev-vdW-DF2's also tested for a magnet, and the other methods have spin only where it found one. Wavenumbers are with the slab held still, so by the reduced mass the stretch of a bond to one of its atoms is too low, by up to about half where that atom is much the lighter. Reactants and products are each at their lowest found, and apart, from runs that aren't among those timed here. Atoms count as bonded within 1.22 times the sum of their covalent radii plus 0.1 Å, and hollows of different stacking aren't told apart.", "search": "The learned potential PET-MAD began 18 scans and 40 guesses with the bonds half made, and refined the lowest, which it also tried at 24 other places. Another learned potential climbed from 32 copies of the lowest tops. A second search began from a low pose of RuH(PF3)* that DFT had relaxed, and DFT also tried pulling that apart. DFT tried 5 of the lowest paths, and a lower one may exist. Moves between sites and conformers are taken to be faster than the step. One calculator jumped between all these structures, which is the likely cause of any warning on its trajectory's energy.", "known_errors": ["Against 15 barriers of small molecules on Ru, Rh, Ir and NiAl, derived from measurements (three are those of functionals that match molecular beams, one of them RPBE), the mean absolute error was 0.41 eV (46% of the mean size) in rev-vdW-DF2, 0.50 (55%) in r²SCAN+rVV10, 0.35 (39%) in optB88-vdW and 0.16 (18%) in RPBE. On average rev-vdW-DF2 put the 7 from the gas 0.56 eV (77%) too low, the 5 splittings on the surface 0.29 eV (31%) too low and the 3 recombinations 0.28 eV (22%) too high. In rev-vdW-DF2, 29 differences between them of over 0.2 eV (0.87 on average) were 58% off, and 86% had the right sign. So rev-vdW-DF2 missed our pass mark (0.2 eV and 25%, with differences under 50% off and 85% right in sign). RPBE met it. Trends between faces are barely tested. No measured case had a halogen, a precursor or a large ligand, or was on Mo or a silicide.", "In all 26 whole reactions that were checked against tabulated enthalpies (of metal halides, carbonyls and RuO₄), all four methods put the way from the gaseous precursor to the film too far uphill, by a mean 1.6 to 1.9 eV a molecule (47% to 57% of the mean size). Their spread doesn't show this error, and how it's shared among the steps is unknown.", "A random 162 steps were searched again on PET-MAD alone, about three times as hard and from another seed. In rev-vdW-DF2 its top was over 0.1 eV lower (about 14% of a typical barrier) in 24, and that much higher in 11. Only 10 of the lower ones were converged saddles that lead to the products, and those were at most 0.5 eV lower.", "As a test of the program alone, VASP made r²SCAN+rVV10 single points on the same structures for 1099 steps of smaller fragments without spin. Its barriers differed from our DFT code's by a mean 0.004 eV (0.6% of their mean size), and by at most 0.03."], "outcome": "The top is a saddle that was converged on DFT's forces, with a negative curvature along its mode. DFT relaxations from its two sides gave the structures before and after it. Those could stop at 0.05 eV/Å, so either may be a shelf and no true minimum.", "top_above_the_reactants_eV": {"rev-vdW-DF2": 0.17, "r²SCAN+rVV10": 0.19, "optB88-vdW": 0.19, "RPBE": 0.22, "range": "0.05 eV, 26% of their mean size (0.02 eV without RPBE)"}, "reaction_energy_eV": {"rev-vdW-DF2": -0.18, "r²SCAN+rVV10": -0.18, "optB88-vdW": -0.16, "RPBE": -0.15, "range": "0.03 eV, 18% of their mean size (0.02 eV without RPBE)", "signs": "agree"}, "rates": {"about": "By transition-state theory, at kT/h over the highest in free energy of the top and the two sides, with no tunnelling, diffusion or count of equivalent paths. Where two fragments meet, a constant is per site, and is to be multiplied by both coverages. The adsorbate's atoms vibrate harmonically on a rigid slab, with imaginary modes and those under 50 cm⁻¹ raised to that, which understates the entropy of what is loosely bound.", "°C": [200, 300, 400], "forward": {"rev-vdW-DF2_zero_point_change_to_the_top_eV": -0.05, "rev-vdW-DF2_prefactor_over_the_top_at_300_°C_per_s": "6.8e+12", "log10_rate_constant_per_s": {"rev-vdW-DF2": [11.5, 11.8, 12.0], "r²SCAN+rVV10": [11.3, 11.6, 11.8], "optB88-vdW": [11.3, 11.6, 11.8], "RPBE": [11.0, 11.4, 11.6], "range": [0.5, 0.4, 0.4], "range_without_RPBE": [0.2, 0.2, 0.2]}}, "backward": {"rev-vdW-DF2_zero_point_change_to_the_top_eV": -0.05, "rev-vdW-DF2_prefactor_over_the_top_at_300_°C_per_s": "8.8e+12", "log10_rate_constant_per_s": {"rev-vdW-DF2": [9.6, 10.3, 10.7], "r²SCAN+rVV10": [9.4, 10.1, 10.5], "optB88-vdW": [9.6, 10.2, 10.7], "RPBE": [9.5, 10.1, 10.6], "range": [0.2, 0.2, 0.2], "range_without_RPBE": [0.2, 0.2, 0.2]}}}, "in_rev-vdW-DF2": {"apart": {"RuH(PF3)*": "Ru to 3 Ru; P to 1 Ru; H to 1 Ru", "Ru(PF3)*": "Ru to 3 Ru; P to 1 Ru", "H*": "H to 3 Ru"}, "along_the_path": {"before": {"eV_against_the_top_on_the_structures_mesh": -0.15, "parting_Ru1–H6_Å": 1.72, "bonded": "Ru to 3 Ru; P to 1 Ru; H to 1 Ru"}, "top": {"eV_against_the_top_on_the_structures_mesh": 0.0, "parting_Ru1–H6_Å": 2.15, "bonded": "Ru to 3 Ru; P to 1 Ru; H to 2 Ru"}, "after": {"eV_against_the_top_on_the_structures_mesh": -0.11, "parting_Ru1–H6_Å": 2.94, "bonded": "Ru to 3 Ru; P to 1 Ru; H to 3 Ru"}}, "at_the_top": {"bonds_to_the_slab_Å": {"Ru1–Ru(s)": [2.36, 2.37, 2.44], "P3–Ru(s)": [2.18], "H6–Ru(s)": [1.83, 1.89]}, "own_bonds_Å": {"F2–P3": 1.65, "P3–F4": 1.58, "P3–F5": 1.58}, "bader_charge_e": -0.24, "bader_charges_e": {"Ru1": 0.14, "F2": -0.8, "P3": 2.23, "F4": -0.8, "F5": -0.8, "H6": -0.22}, "work_function_eV": {"clean": 5.3, "with_it": 5.1}, "d_band_centre_of_the_bonded_atoms_when_clean_eV": -1.46, "largest_move_of_a_slab_atom_Å": 0.19, "wavenumbers_cm-1": "138i 27 51 61 116 132 186 197 207 222 336 350 486 637 697 798 802 1150", "structure_Å": "Ru1 0.00 0.00 1.72; F2 1.69 0.97 3.25; P3 2.86 1.66 2.32; F4 4.06 0.99 3.11; F5 2.86 3.03 3.11; H6 -0.74 -1.97 1.31; Ru(s) -1.56 -0.89 0.08; Ru(s) 1.43 -0.89 0.06; Ru(s) -0.07 1.68 0.07; Ru(s) 2.70 1.56 0.14; Ru(s) -0.05 -3.19 0.03"}}, "doubts": ["Some of these results are doubtful; see the notes after them."], "notes_on_the_results": {"doubts": ["RuH(PF3)* has a ligand that touches its Ru only by another atom than the usual P, which is 3.30 Å away.", "RuH(PF3)* is 0.31 eV higher in rev-vdW-DF2 in the lowest pose found with no bond past the usual limit.", "Ru(PF3)* has a ligand that touches its Ru only by another atom than the usual P, which is 3.43 Å away.", "Ru(PF3)* is 0.45 eV higher in rev-vdW-DF2 in the lowest pose found with no bond past the usual limit."]}, "run_times": ["a search for a fragment's poses with the learned potential PET-MAD (70 atoms): 738 s on 16 vCPUs (AMD EPYC).", "a search for a step's saddles with the learned potential PET-MAD, 2 runs (70 atoms): 565 to 784 s each on 16 vCPUs (AMD EPYC, Intel Xeon).", "rev-vdW-DF2 search for a saddle and its ends in our DFT code, with the learned potential PET-MAD choosing the steps, 6 runs (70 atoms): 416 to 1,165 s each on 16 vCPUs (AMD EPYC).", "rev-vdW-DF2 relaxation of a slab in our DFT code (64 atoms): 29 s on 16 vCPUs (AMD EPYC).", "rev-vdW-DF2 single point on a slab in our DFT code, with a search for lower electronic states, 3 runs (64 to 70 atoms): 18 to 395 s each on 16 vCPUs (AMD EPYC).", "r²SCAN+rVV10 single point on a slab in our DFT code, with a search for lower electronic states, 2 runs (64 to 70 atoms): 115 to 180 s each on 16 vCPUs (AMD EPYC).", "optB88-vdW single point on a slab in our DFT code, with a search for lower electronic states, 2 runs (64 to 70 atoms): 35 to 122 s each on 16 vCPUs (AMD EPYC, Intel Xeon).", "RPBE single point on a slab in our DFT code, with a search for lower electronic states, 2 runs (64 to 70 atoms): 31 to 44 s each on 16 vCPUs (AMD EPYC).", "searches for saddles and their ends with a learned potential, and not DFT (70 atoms): 21 s on one shared H100.", "rev-vdW-DF2 force constants of an adsorbate by finite differences in our DFT code (70 atoms): 1,058 s on 16 vCPUs (Intel Xeon)."]}